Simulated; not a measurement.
{"step": "CH3O* → CH3* + O*", "face": "Al₃Sc(111)", "about": "Part of a network of reactions for the thermal atomic layer deposition of Al3Sc on itself. The slab was cut from the crystal at rev-vdW-DF2's lattice (a = 4.094 Å), and is 7.3 Å thick, with its lowest 50% of atoms held and Al and Sc outermost. In rev-vdW-DF2 it had the lowest surface energy of 9 endings of 5 low-index faces that aren't polar, each in its smallest cell, at chemical potentials midway between those of the film's equilibria with its two neighbouring solids. In rev-vdW-DF2's tests of this slab with Cl, CO and an adatom, a finer k-mesh than the energies' moved an energy of adsorption by up to 0.03 eV (2.3%), a wider cell (where the site was the same) by 0.04 eV (2.8%), and more held layers by 0.11 eV (7.6%), where the percentages are of those energies' mean size.", "method": "Plane-wave PAW DFT in our DFT code. rev-vdW-DF2 made the structures and vibrations, from starts that learned potentials proposed, and r²SCAN+rVV10, optB88-vdW and RPBE are single points on those structures. optB88-vdW is close kin to rev-vdW-DF2, so their agreement shows little, and RPBE has no dispersion, so it binds large fragments too weakly. A star marks what is adsorbed. Each fragment is alone in its cell on a clean face, where a film that grows is crowded and rough. Energies are electronic, with no zero-point energy unless they say so. The slab is Al48Sc16, with its lowest 32 atoms held, in a cell of 1.16 nm² by 22.5 Å, with a dipole correction. Its k-mesh is 2×2 shifted for structures and 3×3 shifted for energies, which are extrapolated from a Gaussian smearing of 0.2 eV. Each energy had a search for lower electronic states. rev-vdW-DF2's also tested for a magnet, and the other methods have spin only where it found one. Wavenumbers are with the slab held still, so by the reduced mass the stretch of a bond to one of its atoms is too low, by up to about half where that atom is much the lighter. Reactants and products are each at their lowest found, and apart, from runs that aren't among those timed here. Atoms count as bonded within 1.22 times the sum of their covalent radii plus 0.1 Å, and hollows of different stacking aren't told apart.", "search": "The learned potential PET-MAD began 18 scans and 40 guesses with the bonds half made, and refined the lowest, which it also tried at 24 other places. Another learned potential climbed from 32 copies of the lowest tops. DFT tried 4 of the lowest paths, and a lower one may exist. Moves between sites and conformers are taken to be faster than the step. One calculator jumped between all these structures, which is the likely cause of any warning on its trajectory's energy.", "known_errors": ["Against 15 barriers of small molecules on Ru, Rh, Ir and NiAl, derived from measurements (three are those of functionals that match molecular beams, one of them RPBE), the mean absolute error was 0.41 eV (46% of the mean size) in rev-vdW-DF2, 0.50 (55%) in r²SCAN+rVV10, 0.35 (39%) in optB88-vdW and 0.16 (18%) in RPBE. On average rev-vdW-DF2 put the 7 from the gas 0.56 eV (77%) too low, the 5 splittings on the surface 0.29 eV (31%) too low and the 3 recombinations 0.28 eV (22%) too high. In rev-vdW-DF2, 29 differences between them of over 0.2 eV (0.87 on average) were 58% off, and 86% had the right sign. So rev-vdW-DF2 missed our pass mark (0.2 eV and 25%, with differences under 50% off and 85% right in sign). RPBE met it. Trends between faces are barely tested. No measured case had a halogen, a precursor or a large ligand, or was on Mo or a silicide.", "A random 162 steps were searched again on PET-MAD alone, about three times as hard and from another seed. In rev-vdW-DF2 its top was over 0.1 eV lower (about 14% of a typical barrier) in 24, and that much higher in 11. Only 10 of the lower ones were converged saddles that lead to the products, and those were at most 0.5 eV lower.", "As a test of the program alone, VASP made r²SCAN+rVV10 single points on the same structures for 1099 steps of smaller fragments without spin. Its barriers differed from our DFT code's by a mean 0.004 eV (0.6% of their mean size), and by at most 0.03."], "outcome": "The top is a saddle that was converged on DFT's forces, with a negative curvature along its mode. DFT relaxations from its two sides gave the structures before and after it. Those could stop at 0.05 eV/Å, so either may be a shelf and no true minimum.", "top_above_the_reactants_eV": {"rev-vdW-DF2": 1.03, "r²SCAN+rVV10": 1.04, "optB88-vdW": 0.96, "RPBE": 1.0, "range": "0.08 eV, 8% of their mean size (0.08 eV without RPBE)"}, "reaction_energy_eV": {"rev-vdW-DF2": -1.33, "r²SCAN+rVV10": -1.42, "optB88-vdW": -1.4, "RPBE": -1.25, "range": "0.17 eV, 13% of their mean size (0.09 eV without RPBE)", "signs": "agree"}, "rates": {"about": "By transition-state theory, at kT/h over the highest in free energy of the top and the two sides, with no tunnelling, diffusion or count of equivalent paths. Where two fragments meet, a constant is per site, and is to be multiplied by both coverages. The adsorbate's atoms vibrate harmonically on a rigid slab, with imaginary modes and those under 50 cm⁻¹ raised to that, which understates the entropy of what is loosely bound.", "°C": [200, 300, 400], "forward": {"rev-vdW-DF2_zero_point_change_to_the_top_eV": -0.14, "rev-vdW-DF2_prefactor_over_the_top_at_300_°C_per_s": "4.7e+13", "log10_rate_constant_per_s": {"rev-vdW-DF2": [4.1, 5.9, 7.1], "r²SCAN+rVV10": [4.0, 5.8, 7.0], "optB88-vdW": [4.9, 6.5, 7.7], "RPBE": [4.3, 6.1, 7.3], "range": [0.9, 0.7, 0.7], "range_without_RPBE": [0.9, 0.7, 0.7]}}, "backward": {"rev-vdW-DF2_zero_point_change_to_the_top_eV": -0.04, "rev-vdW-DF2_prefactor_over_the_top_at_300_°C_per_s": "1.2e+14", "log10_rate_constant_per_s": {"rev-vdW-DF2": [-10.6, -6.2, -3.2], "r²SCAN+rVV10": [-11.8, -7.2, -4.0], "optB88-vdW": [-10.6, -6.2, -3.1], "RPBE": [-9.5, -5.3, -2.4], "range": [2.3, 1.9, 1.6], "range_without_RPBE": [1.2, 1.0, 0.9]}}}, "in_rev-vdW-DF2": {"apart": {"CH3O*": "O to 2 Al and 1 Sc", "CH3*": "C to 1 Al and 1 Sc; H to 1 Sc", "O*": "O to 2 Al and 1 Sc"}, "along_the_path": {"before": {"eV_against_the_top_on_the_structures_mesh": -0.96, "parting_C1–O5_Å": 1.46, "bonded": "O to 2 Al and 1 Sc"}, "top": {"eV_against_the_top_on_the_structures_mesh": 0.0, "parting_C1–O5_Å": 2.08, "bonded": "O to 2 Al and 1 Sc"}, "after": {"eV_against_the_top_on_the_structures_mesh": -2.27, "parting_C1–O5_Å": 3.6, "bonded": "C to 1 Al and 1 Sc; H to 1 Sc; O to 2 Al and 1 Sc"}}, "at_the_top": {"bonds_to_the_slab_Å": {"O5–Al(s)": [1.89, 1.89], "O5–Sc(s)": [2.07]}, "own_bonds_Å": {"C1–H2": 1.09, "C1–H3": 1.09, "C1–H4": 1.09}, "bader_charge_e": -1.41, "bader_charges_e": {"C1": -0.01, "H2": 0.06, "H3": 0.06, "H4": 0.02, "O5": -1.52}, "work_function_eV": {"clean": 4.43, "with_it": 4.14}, "d_band_centre_of_the_bonded_atoms_when_clean_eV": 1.95, "moment_of_the_cell_μB": 0.4, "largest_move_of_a_slab_atom_Å": 0.09, "wavenumbers_cm-1": "486i 60 72 83 250 384 418 596 612 904 1342 1363 2984 3140 3197", "structure_Å": "C1 0.00 0.00 2.76; H2 -0.87 -0.56 3.09; H3 0.10 1.03 3.08; H4 0.92 -0.56 2.59; O5 -0.75 0.43 0.87; Sc(s) 0.82 -0.47 -0.12; Al(s) -2.12 -0.52 0.00; Al(s) -0.61 2.10 0.00"}}, "run_times": ["a search for a fragment's poses with the learned potential PET-MAD (69 atoms): 199 s on 16 vCPUs (AMD EPYC).", "a search for a step's saddles with the learned potential PET-MAD (69 atoms): 1,126 s on 16 vCPUs (AMD EPYC).", "rev-vdW-DF2 search for a saddle and its ends in our DFT code, with the learned potential PET-MAD choosing the steps, 3 runs (69 atoms): 309 to 491 s each on 16 vCPUs (AMD EPYC, Intel Xeon).", "rev-vdW-DF2 relaxation of a slab in our DFT code (64 atoms): 17 s on 16 vCPUs (AMD EPYC).", "rev-vdW-DF2 single point on a slab in our DFT code, with a search for lower electronic states, 4 runs (64 to 69 atoms): 12 to 410 s each on 16 vCPUs (AMD EPYC, Intel Xeon).", "r²SCAN+rVV10 single point on a slab in our DFT code, with a search for lower electronic states, 3 runs (64 to 69 atoms): 69 to 442 s each on 16 vCPUs (AMD EPYC, Intel Xeon).", "optB88-vdW single point on a slab in our DFT code, with a search for lower electronic states, 3 runs (64 to 69 atoms): 29 to 164 s each on 16 vCPUs (AMD EPYC, Intel Xeon).", "RPBE single point on a slab in our DFT code, with a search for lower electronic states, 3 runs (64 to 69 atoms): 25 to 274 s each on 16 vCPUs (AMD EPYC, Intel Xeon).", "searches for saddles and their ends with a learned potential, and not DFT (69 atoms): 5 s on one shared H100.", "rev-vdW-DF2 force constants of an adsorbate by finite differences in our DFT code, 2 runs (69 atoms): 368 to 527 s each on 16 vCPUs (AMD EPYC, Intel Xeon)."]}